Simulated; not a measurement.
{"formula": "Pr2Fe2O3Se2", "space_group": "I4/mmm", "property": "Bader charges", "method": {"name": "r²SCAN, with Bader's analysis of the density", "program": "our DFT code", "known_error": "In our tests on ten compounds of lanthanides with 4f in the core, our DFT code's charge on the lanthanide was 0.03 to 0.08 e higher than VASP's, and no other element's differed by more."}, "notes": ["A Bader charge is not an oxidation state: in a salt it's usually smaller, and in an alloy it also counts how the atoms share the space.", "Our own script averages the atoms' charges, and gives any maximum of the density on a bond between two like atoms of a non-metal or metalloid to those atoms.", "The remaining notes are on the crystal's structure and ground state.", "Pr is calculated as trivalent, with its 4f electrons held in the core, so their moment and levels are left out. Its PAW file is pslibrary's, regenerated with an added f projector that was set by agreement with VASP.", "Pr's filled 4f level can really lie above the anions' bands, and narrow the gap greatly.", "r²SCAN can choose the wrong magnetic order, or give one to a crystal that really has none.", "r²SCAN puts the magnetic metals Cr, Fe and Co too low in energy beside many of their compounds, so this crystal's energy above the hull may be too high."], "caution": "The crystal's structure or ground state is in some doubt; see the notes after the results.", "values": {"mean_charges_e": {"Pr": 2.12, "Fe": 1.14, "O": -1.37, "Se": -1.21}, "mean_basin_volumes_Å3": {"Pr": 18.2, "Fe": 10.7, "O": 13.0, "Se": 28.4}}, "structure": {"cell": {"a": 4.044, "c": 18.796}, "sites": [["Pr", "4e", 0, 0, 0.1853], ["Fe", "4c", 0, 0.5, 0], ["O", "2a", 0, 0, 0], ["O", "4d", 0, 0.5, 0.25], ["Se", "4e", 0, 0, 0.404]], "relaxed_in": "r²SCAN", "starting_structure": "a calculated one from the Materials Project"}, "ground_state": {"method": "r²SCAN", "program": "our DFT code", "energy_above_hull_meV_per_atom": 43, "magnetic_order_without_4f_moments": "antiferromagnetic"}, "notes_on_the_results": {"notes": ["The remaining notes are on the crystal's structure and ground state.", "Without a U, the gap in r²SCAN of a compound with moments on an open d shell can be several times too narrow."]}, "run_times": {"this_property": ["Our DFT code, r²SCAN single point with Bader charges (36 atoms, 98 k-points, spin-polarised): 1.8 min on 16 vCPUs (AMD EPYC)."]}}